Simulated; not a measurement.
{"formula": "K2GdF6", "space_group": "P-62m", "property": "electric field gradients and quadrupole couplings", "method": {"name": "r²SCAN", "program": "dft", "known_error": "In our tests on 74 crystals, none a known magnet or with a U, 83 quadrupole couplings lay typically 10% from the measured ones, but small ones can be far off, and in four salts with nearly degenerate d orbitals Fe's Mössbauer splittings were mostly 1.6 to 3 times too large."}, "notes": ["The gradients are for atoms at rest. Vzz is the tensor's principal value of largest size. A coupling is the size of eQVzz/h, for the isotope's tabulated quadrupole moment Q (Stone, IAEA, INDC(NDS)-0833, 2021). A site's number counts its element's sites in the structure's order.", "Spin–orbit coupling is left out, which can move the gradients at and beside Gd. In our tests it moved some heavy elements' by next to nothing, and Bi's in Bi₂Se₃ by over half.", "The gradient at Gd is less sure than the known error says: in our tests on three metals, Gd's was 0.4 to 1.6 times the measured one.", "The remaining notes are on the crystal's structure and ground state.", "r²SCAN can choose the wrong magnetic order, or give one to a crystal that really has none."], "caution": "The crystal's structure or ground state is in some doubt; see the notes after the results.", "values": {"sites": {"K": {"Vzz_1e21_V_per_m2": 2.4, "asymmetry": 0.38, "Vzz_axis": "along c", "isotope": "39K", "quadrupole_coupling_size_MHz": 3.51, "highest_NQR_line_MHz": 1.79}, "Gd": {"Vzz_1e21_V_per_m2": -4.49, "asymmetry": 0.12, "isotope": "155Gd", "quadrupole_coupling_size_MHz": 138, "highest_NQR_line_MHz": 69.1}, "F1": {"Vzz_1e21_V_per_m2": 6.62, "asymmetry": 0.14}, "F2": {"Vzz_1e21_V_per_m2": 8.74, "asymmetry": 0.3}}}, "structure": {"cell": {"a": 6.609, "c": 3.626}, "sites": [["K", "2c", "1/3", "2/3", 0], ["Gd", "1b", 0, 0, 0.5], ["F", "3f", 0.2299, 0, 0], ["F", "3g", 0.6515, 0, 0.5]], "relaxed_in": "r²SCAN", "starting_structure": "a calculated one from the Alexandria database"}, "ground_state": {"method": "r²SCAN", "program": "dft", "energy_above_hull_meV_per_atom": 57, "magnetic_order": "antiferromagnetic", "kind_of_order_is_decided_in_this_method": false}, "notes_on_the_results": {"notes": ["The gradients are those of the magnetic state, whose order, uneven filling of the orbitals or slight distortion can give a site a gradient or an asymmetry that the structure's symmetry forbids. Where it makes a site's atoms differ, the largest is given. Vzz runs from +2.32 to +2.40 at K, from +2.21 to +6.62 at F1 and from +7.96 to +8.74 at F2. An NQR line leaves out the hyperfine field of that order, which would split it.", "The remaining notes are on the crystal's structure and ground state.", "Learned potentials relaxed some other structures of this formula and put them higher, and DFT didn't calculate them, so one may still be lower.", "The magnetic order is undecided, since the lowest states are too close to rank with confidence.", "In its magnetic order, a distortion shifts atoms by up to 0.07 Å, which is averaged out in the structure that is given.", "In r²SCAN, a gap as narrow as this crystal's is often half the real one, or less."]}, "run_times": {"this_property": ["r²SCAN single point with electric field gradients, 2 runs (36 atoms, spin-polarised): 4.5 min (120 k-points) and 10 min (192 k-points) on 16 vCPUs (Intel Xeon)."]}}